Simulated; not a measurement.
{"formula": "Cu3GeBr2F6", "space_group": "C2/m", "property": "magnetic ground state among collinear orders", "method": {"name": "r²SCAN+U (U = 3 eV on Cu)", "program": "dft", "known_error": "It can choose the wrong order, or give one to a crystal that really has none, and on three antiferromagnets of divalent Cu in our tests, r²SCAN with a U made the strongest coupling 1.3 to 1.9 times the measured one. Its competing phases and elements may have used any of our builds. Put on one zero, their energies agreed within 0.13 meV per atom in nine of ten, but about one magnetic run in fifty ended in another state."}, "notes": ["The moments are spins alone, and a site's is that within a sphere whose radius is about 0.4 of its atom's shortest bond.", "A label such as Cu1 counts that element's sites, in the structure's order."], "caution": "Some of these results are doubtful; see the notes after them.", "values": {"magnetic_order": "ferromagnetic", "kind_of_order_is_decided_in_this_method": true, "net_moment_μB_per_formula_unit": 1.0, "magnetisation_T": 0.064, "site_moments_μB": {"Cu1": 0.53, "Cu2": 0.1, "Br": 0.06}, "spin_polarisation_at_fermi_level_percent": -99, "whole_band_gap_of_the_insulating_spin_eV": 2.74, "list_of_orders": [{"order": "parallel spins", "energy_meV_per_magnetic_atom": 0}, {"order": "spins opposed in all of the Cu1–Cu1 pairs at 4.77 Å, none at 5.91 Å and all at 7.09 Å", "energy_meV_per_magnetic_atom": 7.6}, {"order": "spins opposed in all of the Cu1–Cu1 pairs at 4.77 Å, none at 5.91 Å and half at 7.09 Å", "energy_meV_per_magnetic_atom": 12.8}, {"order": "spins opposed in all of the Cu1–Cu1 pairs at 4.77 Å, all at 5.91 Å and half at 7.09 Å", "energy_meV_per_magnetic_atom": 13.6}]}, "structure": {"cell": {"a": 12.888, "b": 5.913, "c": 4.769, "beta": 92.82}, "sites": [["Cu", "2a", 0, 0, 0], ["Cu", "4f", 0.25, 0.25, 0.5], ["Ge", "2d", 0, 0.5, 0.5], ["Br", "4i", 0.1854, 0, 0.1525], ["F", "4i", 0.3771, 0, 0.6619], ["F", "8j", 0.0481, 0.2796, 0.7372]], "relaxed_in": "r²SCAN+U (U = 3 eV on Cu)", "starting_structure": "a calculated one from the Alexandria database"}, "ground_state": {"method": "r²SCAN+U", "program": "dft", "energy_above_hull_meV_per_atom": 85}, "notes_on_the_results": {"notes": ["By their coarse meshes of k-points, the list's energies can be several meV off.", "The polarisation is averaged over about 0.1 eV, and is negative since it favours the minority spin.", "This is the lowest state found from 12 collinear starts. The list's distances and energies, per magnetic atom, are from rougher runs with fewer k-points, on the structure relaxed from parallel spins. With the full k-points, and relaxed only where that promised a gain, the best other state lies 9.4 meV per magnetic atom higher. The list leaves out further states, from +16.0 up. The atoms that count as magnetic here are 1/3 of the Cu.", "The electrons with a U may settle in several states, and this is the lowest that a search found in this cell.", "The ground state's Fermi level lies about 0.3 eV below a gap of about 2.2 eV, with 1 hole between them for every 12 atoms. It is a half-metal, with its gap in the majority spin.", "The crystal comes out as a metal with its U, which suits insulators: a U favours moments, and an order of charges or orbitals that would open a gap can be missed."]}}